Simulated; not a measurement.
{"formula": "VNi6Pt5", "space_group": "Immm", "property": "electric field gradients and quadrupole couplings", "method": {"name": "r²SCAN", "program": "our DFT code", "known_error": "These runs use our DFT code's usual PAW data, as the ground state did."}, "notes": ["The gradients are for atoms at rest. Vzz is the tensor's principal value of largest size. A coupling is the size of eQVzz/h, for the isotope's tabulated quadrupole moment Q (Stone, IAEA, INDC(NDS)-0833, 2021). A site's number counts its element's sites in the structure's order.", "Spin–orbit coupling is left out, which can move the gradients at and beside Pt. In our tests it moved some heavy elements' by next to nothing, and Bi's in Bi₂Se₃ by over half.", "The gradients are those of the magnetic state, whose order, uneven filling of the orbitals or slight distortion can give a site a gradient or an asymmetry that the structure's symmetry forbids. Where it makes a site's atoms differ, the largest is given. An NQR line leaves out the hyperfine field of that order, which would split it.", "The remaining notes are on the crystal's structure and ground state.", "r²SCAN can give a metal moments that are too large, or that the real one lacks, and can choose the wrong order."], "caution": "Some of these results are doubtful; see the notes after them.", "values": {"sites": {"V": {"Vzz_1e21_V_per_m2": 3.32, "asymmetry": 0.31, "isotope": "51V", "quadrupole_coupling_size_MHz": 4.18, "highest_NQR_line_MHz": 0.886}, "Ni1": {"Vzz_1e21_V_per_m2": -1.82, "asymmetry": 0.64, "isotope": "61Ni", "quadrupole_coupling_size_MHz": 7.15, "highest_NQR_line_MHz": 3.81}, "Ni2": {"Vzz_1e21_V_per_m2": 1.65, "asymmetry": 0.17, "isotope": "61Ni", "quadrupole_coupling_size_MHz": 6.46, "highest_NQR_line_MHz": 3.25}, "Pt1": {"Vzz_1e21_V_per_m2": 4.02, "asymmetry": 0.06, "Vzz_axis": "along b"}, "Pt2": {"Vzz_1e21_V_per_m2": 5.39, "asymmetry": 0.37, "Vzz_axis": "along b"}, "Pt3": {"Vzz_1e21_V_per_m2": -1.96, "asymmetry": 0.39, "Vzz_axis": "along a"}}}, "structure": {"cell": {"a": 3.775, "b": 7.173, "c": 11.382}, "sites": [["V", "2a", 0, 0, 0], ["Ni", "4h", 0, 0.2519, 0.5], ["Ni", "8l", 0, 0.2483, 0.1655], ["Pt", "2d", 0.5, 0, 0.5], ["Pt", "4i", 0, 0, 0.3331], ["Pt", "4j", 0.5, 0, 0.1584]], "relaxed_in": "r²SCAN", "starting_structure": "a calculated one from the Alexandria database"}, "ground_state": {"method": "r²SCAN", "program": "our DFT code", "energy_above_hull_meV_per_atom": 57, "magnetic_order": "ferrimagnetic"}, "notes_on_the_results": {"notes": ["By Löwdin's projections in our DFT code, Pt1's d orbitals hold 9.04 electrons, and dxy + dx²−y² − (dxz + dyz)/2 − dz² is −0.07, with z along the axis of Vzz; Pt2's d orbitals hold 9.04 electrons, and dxy + dx²−y² − (dxz + dyz)/2 − dz² is −0.05, with z along the axis of Vzz; Pt3's d orbitals hold 8.99 electrons, and dxy + dx²−y² − (dxz + dyz)/2 − dz² is +0.03, with z along the axis of Vzz. These counts move charge from anions to cations, so they compare only between sites with like neighbours, and to about 0.03 electron. A positive imbalance makes Vzz more positive, but uneven p orbitals, which aren't counted, often outweigh it.", "The gradient at Pt1, Pt2 and Pt3 is what is left of large parts that cancel.", "The gradient at Ni1 and Ni2 is less sure than the known error says. In our repeats of gradients over 0.3 × 10²¹ V/m² that passed our other checks, our DFT code's and VASP's sizes differed by over a quarter at 17 of 48 sites of Ni, against 4% of the sites of most other elements.", "At V, Ni1 and Ni2, a coarser mesh of k-points may change the gradient by up to a quarter, or by 0.04 × 10²¹ V/m² where it is small.", "We haven't compared a gradient at Pt1, Pt2 and Pt3 with measurement, so the known error doesn't cover it."]}, "run_times": {"this_property": ["Our DFT code, r²SCAN single point with electric field gradients (12 atoms, 1,152 k-points, spin-polarised): 55 s on 16 vCPUs (Intel Xeon).", "Our DFT code, r²SCAN single point with electric field gradients on a coarser k-mesh as a check (12 atoms, 540 k-points, spin-polarised): 2.3 min on 4 vCPUs (Intel Xeon).", "Our DFT code, r²SCAN single point (12 atoms, 540 k-points, spin-polarised): 83 s on 16 vCPUs (Intel Xeon).", "Together these used 46 vCPU-minutes."]}}